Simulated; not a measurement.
{"formula": "NiCoTe4", "space_group": "C2/m", "property": "optical response and colour of a metal", "method": {"name": "r²SCAN+rVV10", "program": "dft", "known_error": "In our tests on 21 metals, its reflectance near 633 nm missed the measured one by 4 percentage points in the median, but by 19 to 28 in copper, TiN and AuAl₂, and in an earlier test by 38 in VN."}, "notes": ["The spectrum is that of independent particles, without local fields or spin–orbit coupling. The free electrons' damping isn't calculated, but taken as 0.1 eV. The transitions between bands are smeared by 0.1 eV, and their lifetimes, which would smooth peaks and dips, are left out.", "A reflectance is a flat surface's at normal incidence, and the colour is that of its mirror reflection in daylight. They and ε are means over polarisations. The film is free-standing and has that mean ε, and the sunlight is AM1.5G. The sphere is far smaller than the wavelength, and a value for a range is a mean over photon energy.", "Local fields would change ε most for light polarised perpendicular to its layers.", "The lowest plasmon is taken as the first energy at which ε₁ rises through zero with an ε₂ under 2, or under 5 if that zero is sharp. The strongest peak of energy loss can lie far higher. Over 8 eV ε₁ often grazes zero, so the plasmon can be many eV wide, and another zero could have counted. Its energy hasn't been tested against measurement."], "values": {"unscreened_plasma_energy_of_free_electrons_eV": 4.13, "least_unscreened_plasma_energy_over_polarisations_eV": 3.06, "polarisation_of_plasmon_and_onset": "in the direction in which the crystal conducts best", "lowest_plasmon_eV": 18.54, "interband_onset_eV": null, "reflectance_percent": {"450 nm": 53, "550 nm": 56, "633 nm": 58, "650 nm": 59}, "permittivity_at_633_nm": {"ε1": -3.5, "ε2": 21}, "interband_ε2": {"0.5 eV": 34, "0.75 eV": 33, "1 eV": 28, "1.25 eV": 28, "1.5 eV": 28, "2 eV": 21, "3 eV": 10, "5 eV": 6.5}, "plasmonic_quality_−ε1/ε2_at_633_nm": 0.16, "colour_CIELAB": {"L*": 80, "a*": 1, "b*": 3, "C*": 3}, "sunlight_absorbed_by_an_opaque_piece_percent": 42, "daylight_through_a_10_nm_film_percent": 24, "width_of_hyperbolic_range_eV": 0.0, "absorption_of_a_small_sphere_in_water_um2_per_um3": {"400 to 700 nm": 18, "700 to 1350 nm": 4.8}, "mean_interband_ε2_from_800_to_2500_nm": 30}, "structure": {"cell": {"a": 12.635, "b": 3.815, "c": 6.621, "beta": 121.54}, "sites": [["Ni", "2a", 0, 0, 0], ["Co", "2d", 0, 0.5, 0.5], ["Te", "4i", 0.1199, 0, 0.7827], ["Te", "4i", 0.381, 0, 0.71]], "relaxed_in": "r²SCAN+rVV10", "starting_structure": "a calculated one from the Alexandria database"}, "ground_state": {"method": "r²SCAN+rVV10", "program": "dft", "energy_above_hull_meV_per_atom": 1, "magnetic_order": "none"}, "notes_on_the_results": {"notes": ["The free electrons' plasma energy is 4.13 eV (4.6 along b, 4.5 along c and 3.1 perpendicular to the bc plane). The plasmon is given for light polarised in the direction in which the crystal conducts best. That polarisation's ε₁ first rises through zero at 1.26 eV, but with an ε₂ of 29 that is too damped to count as a plasmon. The lowest zero that is sharp, or has little loss, is the plasmon at 18.54 eV.", "For light polarised in the direction in which the crystal conducts best, the ε₂ of the transitions between bands is already over 1 at 0.3 eV, the lowest energy that is looked at, so no onset is given. A clear window, in which it stays under 1 just above the plasmon, is looked for only where the plasmon lies under 5 eV.", "At 633 nm, by axis, ε is −7.2 + 21i along c, −5.7 + 22i along b and 2.5 + 22i perpendicular to the bc plane. Depending on the polarisation, the reflectance runs from 53 to 62%, a contrast of 9 points.", "The absorption of a small sphere of it in water has no strong, clear peak between 0.5 and 5 eV, but rises to 66 μm² per μm³ by 5 eV. The sphere's plasmon needs ε₁ near −3.5 and a small ε₂.", "From 0.53 eV to 2.30 eV, ε₁ is negative for one polarisation and positive for another, and that is the widest of several such stretches. But to count as hyperbolic it has to be larger in size than ε₂ in both, and no such range is 0.05 eV wide. Within that stretch it comes nearest at 0.81 eV, where ε is −14 + 36i along b and 10 + 26i perpendicular to the bc plane."]}, "run_times": {"this_property": ["r²SCAN+rVV10 single point with independent-particle optics (6 atoms, 480 k-points, 240-point k-mesh for the optics, 99 bands, k·p interpolation between the k-points): 1.7 min on 4 vCPUs (AMD EPYC)."]}}